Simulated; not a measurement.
{"formula": "BaGa4O7", "space_group": "Pmn2_1", "property": "point defect", "of": {"defect": "Ni on Ga's site", "site": ["Ga", "4b", 0.249, 0.1871, 0.4841]}, "method": {"name": "r²SCAN supercell at one k-point, searched from several starting structures in PBEsol, relaxed in VASP, given its energies by single points in our DFT code, corrected for its size, and set against HSE06's band edges", "program": "VASP 6.6.1 for the supercells' structures, with our DFT code for their energies, our DFT code for the band edges and the permittivity, and pydefect 0.10.1 for the correction", "known_error": "Twenty-nine levels of Ti to Cu, nearly all in tetrahedral semiconductors, were 0.2 eV from measured ones on average, but both in gaps of over 3.5 eV were 0.8 too high; formation energies were 0.5 eV off for Schottky and Frenkel pairs, nearly all in halides, and a like calculation of neutral oxygen vacancies was 0.8 eV off. All those tests but the oxygen vacancies' had VASP's energies for the supercells, and not our DFT code's. The cells weren't relaxed again in our DFT code, which would usually change the energies only slightly. A capture's relaxation and emission peak are more sensitive to that."}, "notes": ["The remaining notes are on the crystal's structure and ground state.", "The gap in r²SCAN is typically 20 to 30% too narrow, by our tests."], "caution": "Some of these results are doubtful; see the notes after them.", "values": {"host_band_gap_eV": 4.58, "stable_charges": [3, 1, 0, -1], "transition_levels": [{"charges": "+3/+1", "above_valence_band_eV": 0.14, "below_conduction_band_eV": 4.44}, {"charges": "+1/0", "above_valence_band_eV": 0.99, "below_conduction_band_eV": 3.59}, {"charges": "0/-1", "above_valence_band_eV": 2.77, "below_conduction_band_eV": 1.81}], "formation_energy_with_fermi_level_at_valence_band_top_eV": {"+3": -0.01, "+2": 0.4, "+1": 0.26, "0": 1.26, "-1": 4.02, "-2": 8.93}, "formation_energy_with_fermi_level_in_mid_gap_eV": 1.26, "growth_for_these_energies": {"favours_the_defect": "most", "chemical_potentials_from_elements_at_0_K_eV": {"Ni": -1.5, "Ga": -3.58}, "in_equilibrium_with": ["the phases into which the crystal would decompose, in its place", "O₂ gas at 1000 K and 1 bar", "solid Ba₂Ga₆O₁₁ from the Materials Project", "solid BaGa₁₂O₁₉ from the Materials Project", "solid NiGa₂O₄ from OQMD"]}, "unpaired_electrons": {"+3": 0, "+1": null, "0": 3, "-1": 2}, "capture_of_a_carrier": {"charge_before": -1, "captures": "hole", "zero_phonon_line_eV": 2.76, "relaxation_energy_eV": null, "mean_phonon_energy_meV": null, "huang_rhys_factor": null, "classical_barrier_to_nonradiative_capture_eV": null, "emission_peak_if_radiative_eV": null, "emission_width_at_300_K_eV": null}}, "structure": {"cell": {"a": 13.109, "b": 5.237, "c": 4.985}, "sites": [["Ba", "2a", 0, 0.1772, 0], ["Ga", "4b", 0.1172, 0.6782, 0.4955], ["Ga", "4b", 0.249, 0.1871, 0.4841], ["O", "2a", 0, 0.8244, 0.3799], ["O", "4b", 0.1265, 0.7232, 0.8597], ["O", "4b", 0.1282, 0.3399, 0.4109], ["O", "4b", 0.2319, 0.8505, 0.3551]], "relaxed_in": "r²SCAN", "starting_structure": "a calculated one from the Alexandria database"}, "ground_state": {"method": "r²SCAN", "program": "our DFT code", "energy_above_hull_meV_per_atom": 37, "magnetic_order": "none"}, "notes_on_the_results": {"notes": ["Charges from +3 to −3 were calculated, in a supercell of 96 atoms whose images lie 10.5 Å apart. There, at one mean-value k-point, away from Γ, VASP relaxed 39 defect structures with PBEsol, and then, with r²SCAN, the best at each charge that the defect held. A relaxation stops, often at its first step in the second functional, once it is predicted to gain under 4 meV more in the first or 8 meV in the second, and that gain is counted. One that runs out of steps may have up to 50 meV left. The size correction (after Kumagai and Oba) uses a static permittivity of 10.8 to 15.2 by axis. Of two sites it is on the one that is lowest at a charge of −1, by 0.05 eV in PBEsol. Its other charges were started only there, and on another site its levels may differ.", "Aligned by the mean electrostatic potential, HSE06's valence-band top lies 0.78 eV below r²SCAN's, and its conduction-band bottom 0.35 eV above r²SCAN's, whose gap is 3.45 eV with the supercell's settings. Unless it is said below, a deep level stays put while those edges move, so its depth changes by that edge's shift.", "The formation energies and levels are from single points in our DFT code with r²SCAN, at the same k-point, on the structures that VASP relaxed: the perfect cell's and the defect's at charges of +3, +2, +1, 0, −1, −2 and −3. The elements' energies are our DFT code's too, as the chemical potentials are. The structures, the spins, the orbitals that decide which states count and the relaxation that follows a capture are VASP's. So are r²SCAN's own gap and band edges above, and the energy by which the perfect crystal traps a carrier, which therefore compares only roughly with the energies here.", "The level (+3/+1) takes more than one electron at once (negative U), and there the charge +2 lies 0.28 eV higher.", "At a charge of −1, with two unpaired electrons and 87% of the atoms' spin on one Ni, it has 4 O at 1.91 to 1.99 Å, where Ga had 4 O at 1.81 to 1.89 Å. At a charge of 0, with three unpaired electrons and 68% of the atoms' spin on one Ni, it has 4 O at 1.80 to 1.91 Å, where Ga had 4 O at 1.81 to 1.89 Å. At a charge of +1, with four unpaired electrons and 54% of the atoms' spin on one Ni, it has 4 O at 1.75 to 1.88 Å, where Ga had 4 O at 1.81 to 1.89 Å. At a charge of +3, it has 5 O at 1.71 to 1.94 Å, where Ga had 4 O at 1.81 to 1.89 Å, and lies 0.5 Å off the site, and 2 O atoms have moved 1.4 Å off their sites, and two O have formed a bond of 1.43 Å.", "These energies put the crystal 31 meV per atom above its competing phases of other formulas, so it is taken as level with them, which narrows the chemical potentials' range or fixes them.", "At a charge of −1 the defect can capture a hole from the valence-band top, which frees 2.76 eV. The energy that the atoms then give to phonons is too sensitive to the small forces that were left on the initial structure, so it isn't given, and nor is what follows from it. Any error in HSE06's gap passes into these energies. Transitions within Ni's own d or f shells weren't calculated. The hole is taken from its band's edge, though by this method it first traps itself in this crystal, by 0.92 eV, which would lower the zero-phonon line by as much.", "Where Ni has a partly filled d or f shell, its levels are less sure, since r²SCAN misplaces such a shell. The spin isn't settled, since with two unpaired electrons the charge of +1 lies only about 0.11 eV higher than with four. That near the valence-band top, and at so high a charge, (+3/+1) may not lie in the gap at all, given the error of the correction for the cell's size.", "With the Fermi level at the valence-band top, the formation energy is 14.41 eV at a charge of −3. By these runs that charge is never stable, and in a larger cell the defect may not keep it.", "O₂ is taken as no richer than at 1000 K and 1 bar, and all else is at 0 K. With the Fermi level less than 0.56 eV below the conduction-band bottom its energy is below zero, so it would form until it had pushed the Fermi level back.", "The level (+3/+1) lies inside r²SCAN's own valence band, and would leave the gap if it moved with that edge to HSE06's. By this method, the last hole at a charge of +3 and +1 is bound hardly more deeply, if at all, than one that traps itself in the perfect crystal, which gains 0.92 eV with its self-interaction avoided. So it may belong or pass to the host, and those charges may not be stable. Only the nearest neighbours are listed, so longer bonds may be left out. HSE06 often makes so wide a gap too narrow, by a few tenths of an eV or, in the widest, by over 2 eV, so levels may lie further from one edge or both than is given, and one just inside the true gap may be missed. The edges' error also passes into the formation energies of charged states, and of those with a shallow or localised carrier.", "The remaining notes are on the crystal's structure and ground state.", "The crystal lies 37 meV per atom above another structure of this formula, one built by analogy with a form of BaFe₄O₇, in space group P6_3/m."]}, "run_times": {"this_property": ["Our DFT code, r²SCAN single point (24 atoms, 32 k-points): 17 s on 4 vCPUs (AMD EPYC).", "Our DFT code, HSE06 single point (24 atoms, 18 k-points): 84 s on 16 vCPUs (AMD EPYC).", "Our DFT code, r²SCAN single point with band energies (24 atoms, 64 k-points, bands at 4 k-points): 24 s on 4 vCPUs (AMD EPYC).", "Our DFT code, r²SCAN DFPT Γ-point phonons, permittivity and Born charges with their ground state (24 atoms, 32 k-points, further k-points of its own for the field's response): 2.0 min on 16 vCPUs (AMD EPYC).", "pydefect, finite-size charge corrections, 43 runs: 2 to 3 s each on 4 vCPUs (AMD EPYC), summing to 1.8 min.", "Our DFT code, r²SCAN single point, 8 runs (96 atoms, 1 k-point): from 41 s (charged cell) to 3.5 min (spin-polarised, charged cell) on 4 vCPUs (Intel Xeon), summing to 13 min.", "Its runs, timed or not, include those on the perfect crystal, and any on an element, but not those behind its hull of competing phases."]}}